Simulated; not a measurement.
{"formula": "RbPb2IO6", "space_group": "P2_1/c", "property": "Bader charges", "method": {"name": "r²SCAN, with Bader's analysis of the density", "program": "our DFT code", "known_error": "In our tests on over 100 crystals, our DFT code's and VASP's mean charges of an element differed by 0.01 e in the median, and by about 0.3 e at most, in perchlorates, where our DFT code's match a calculation with all the electrons."}, "notes": ["A Bader charge is not an oxidation state: in a salt it's usually smaller, and in an alloy it also counts how the atoms share the space.", "Our own script averages the atoms' charges, and gives any maximum of the density on a bond between two like atoms of a non-metal or metalloid to those atoms.", "The values leave out spin–orbit coupling.", "The remaining notes are on the crystal's structure and ground state.", "The gap in r²SCAN is typically 20 to 30% too narrow, by our tests.", "With spin–orbit coupling a gap in r²SCAN is usually too narrow, so it needn't be nearer the real one than the gap without."], "values": {"mean_charges_e": {"Rb": 0.86, "Pb": 1.42, "I": 3.58, "O": -1.21}, "mean_basin_volumes_Å3": {"Rb": 24.3, "Pb": 23.3, "I": 8.6, "O": 14.7}}, "structure": {"cell": {"a": 5.67, "b": 6.925, "c": 10.217, "beta": 123.16}, "sites": [["Rb", "2a", 0, 0, 0], ["Pb", "4e", 0.2202, 0.0361, 0.727], ["I", "2d", 0.5, 0, 0.5], ["O", "4e", 0.2053, 0.1374, 0.4986], ["O", "4e", 0.2355, 0.6949, 0.8818], ["O", "4e", 0.4128, 0.1222, 0.3134]], "relaxed_in": "r²SCAN", "starting_structure": "a calculated one from the Alexandria database"}, "ground_state": {"method": "r²SCAN", "program": "our DFT code", "energy_above_hull_meV_per_atom": 10, "magnetic_order": "none"}, "run_times": {"this_property": ["Our DFT code, r²SCAN single point with Bader charges (20 atoms, 120 k-points): 21 s on 16 vCPUs (Intel Xeon)."]}}